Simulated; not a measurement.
{"film": "amorphous Al₂SiO₅", "guest": "Mg", "charge": "+2", "method": "Plane-wave PAW DFT in our DFT code, at Γ, in fixed periodic cells with one added atom of the guest. Many starts were proposed by a learned potential, and r²SCAN found every structure here, with a cutoff of 330 eV, coarse grids and a held total spin. Energies are single points at those structures, with a free spin and the program's search for lower electronic states, in r²SCAN, r²SCAN+rVV10 and PBEsol at 570 eV, and in HSE06 and DD-PBE0 at 510 eV. (The cutoffs are smooth, and the program's warnings quote their upper ends, 10% higher.) Another method may prefer another site, spin or path than r²SCAN's. DD-PBE0 is PBE0 with 1/ε∞ of exact exchange, here 0.39. A full shell with a wide gap was tested for a magnetic state only in r²SCAN. There is no spin–orbit coupling, and no thermal or zero-point term. A cell's highest filled and lowest empty Kohn–Sham levels are given where they lie at the guest, shifted for its images, which can put them outside the gap.", "cells": "The film is modelled by 6 periodic cells, with no surface, which were chosen from 8 for a low energy, a wide gap and few dangling bonds. First the learned potential PET-MAD-S 1.6 quenched them from the melt at a median rate of about 70 K/ps, with springs to keep hot anions from pairing. r²SCAN, in an earlier build of our DFT code, then aged each by keeping whichever of over 100 local disturbances lowered it, and r²SCAN+rVV10 relaxed it to zero stress. This record uses 2 of them.", "check_against_measurements": "This film and charge haven't been checked. In the method's main check, which it missed, singly charged ions' barriers in SiO₂ and As₂Se₃ were about a quarter too low. Six looser comparisons were from 56% too low to 31% too high, and four disputed or doubtful measurements were missed by factors of 2 to 9.", "known_errors": "Cells' barriers scatter by a median 21% of their mean. A missed chain leaves a barrier too high, and a missed site too low. Searched twice as hard from another seed, 11 barriers under 2.8 eV moved by a mean of 7% (37% at worst). Higher ones are usually too high: 11 moved by a mean of 12% (39% at worst), mostly downwards. The RPA, at r²SCAN's structures, differed from 113 full shells' barriers by a mean of 4%, and VASP's r²SCAN from 14 barriers by 1%. In cells four times as large, 9 barriers at charge +1 moved by a mean of 1.4%, and 3 other saddles weren't found again. Real films have rarer and deeper traps, and other defects, than a few small cells do.", "film_alone": {"atoms_in_a_cell": {"Al": 28, "O": 70, "Si": 14}, "density_g_per_cm3": 2.85, "r²SCAN_permittivity_at_Γ_as_a_median_of_three_cells": {"static": 6.53, "optical": 2.55}, "gap_at_Γ_eV": {"r²SCAN": 4.64, "r²SCAN+rVV10": 4.55, "PBEsol": 3.92, "HSE06": 5.75, "DD-PBE0": 7.94}}, "definitions": "A cell's barrier is the highest top on the lowest chain of hops found that takes the guest from its lowest site to a site at least 10 Å away, and counts from the lowest site. The search, in r²SCAN, pulled the guest from the low sites in many directions, ran elastic bands between some of them, converged the saddles that mattered, and relaxed to both sides of each. The other methods were run only at the first site and r²SCAN's one or two highest tops, so they can miss their own highest. It's that atom's own barrier, with no field and no other defect. The charge is the whole cell's, and the barrier has no correction for its images. The film's strain energy is that of its atoms as they stand, with the guest taken away, over the untouched film. Its lasting change compares the last site with the first, each emptied and relaxed. Two of the film's atoms count as bonded up to 0.33 Å over their covalent radii's sum, unless both are Si, Ge, B or P and they share two or more N, O or C neighbours. A bond is listed as broken or made only if their distance also changes by over 0.5 Å, and a metal's contacts with metals, Si or Ge aren't listed.", "this_charge's_mean_energy_over_the_stablest_at_mid-gap_eV": {"r²SCAN": 0.0, "HSE06": 0.0}, "mean_barrier_eV": {"r²SCAN": 2.27, "r²SCAN+rVV10": 2.27, "PBEsol": 2.25, "HSE06": 2.28, "DD-PBE0": 2.36}, "methods_spread_percent_of_r²SCAN's": 5, "methods_agree_on_the_cells'_order": false, "rates": {"about": "log₁₀ of the rate a second of such a move, from each method's mean barrier, with an assumed prefactor of 10¹³ a second, no field, and the film and the charge unchanged. An error of 0.2 eV is 1.5 powers of ten at 400 °C.", "100 °C": {"r²SCAN": -17.7, "r²SCAN+rVV10": -17.7, "PBEsol": -17.4, "HSE06": -17.8, "DD-PBE0": -18.9, "r²SCAN's_slowest_and_fastest_cells": [-17.9, -17.5]}, "400 °C": {"r²SCAN": -4.0, "r²SCAN+rVV10": -4.0, "PBEsol": -3.8, "HSE06": -4.1, "DD-PBE0": -4.7, "r²SCAN's_slowest_and_fastest_cells": [-4.1, -3.9]}}, "by_cell": {"cell 1": {"search": "1322 pulls and 36 bands met 197 sites and 65 converged saddles, in 39,099 force calls, of which the last 7,451 gained little or nothing. It had gone on from a lower site that was found after it first ended.", "barrier_eV": {"r²SCAN": 2.26, "r²SCAN+rVV10": 2.26, "PBEsol": 2.35, "HSE06": 2.26, "DD-PBE0": 2.26}, "r²SCAN": {"lowest_site": {"film's_bonds_changed": {"broken": {"Al–O": 4, "Si–O": 1}, "made": {"Al–O": 2, "Si–O": 2}}, "neighbours_Å": "O 2.07, O 2.10, O 2.11, O 2.16, O 2.20", "guest's_Bader_charge_e": 1.78, "cell's_moment_μB": 0, "film's_strain_energy_eV": 2.23, "atoms_within_3.6_Å_of_the_guest_xyz": "O 0.20 -1.97 0.60; O -0.62 0.99 -1.74; O -1.77 0.99 0.59; O 1.64 -0.09 -1.41; O 0.66 1.53 1.44; Si 0.94 1.01 -2.33; Si 0.91 0.65 2.82; O -0.39 -0.35 3.00; O 1.88 -0.62 2.35; Al 0.52 -1.92 2.40; Al -1.81 2.55 -0.28; Si -2.91 0.18 1.42; Si 1.49 -2.91 0.07; O 1.19 -2.59 -1.71; O -1.20 -1.84 -2.65; O 1.45 2.50 -1.87; O 2.84 -1.97 -0.01; O -2.56 -1.28 2.08"}, "highest_top": {"distance_from_the_lowest_site_Å": 8.0, "film's_bonds_changed_since_then": {"broken": {"Al–O": 8, "Si–O": 2}, "made": {"Al–O": 9, "Si–O": 1}}, "neighbours_Å": "O 1.98, O 2.05, O 2.14, O 2.22, O 2.41, O 2.48", "guest's_Bader_charge_e": 1.77, "cell's_moment_μB": 0, "film's_strain_energy_eV": 3.51, "atoms_within_3.6_Å_of_the_guest_xyz": "O -0.54 1.91 0.00; O 0.45 0.60 -1.91; O -0.54 -1.66 1.23; O -0.31 -1.78 -1.29; O 1.92 -1.41 0.37; O 0.99 -0.05 2.28; Si 1.03 -1.63 1.69; Al -1.60 -2.03 -0.16; Si 0.33 -0.93 -2.49; O -2.59 -0.65 -0.48; Al 0.07 2.30 -1.64; Si -0.27 2.79 1.32; O -0.85 2.03 2.59; Al 2.37 1.35 2.16; O 1.36 2.86 1.44; O 3.24 1.37 0.40"}, "hops": [{"top_eV": 1.79, "neighbours_at_the_top_Å": "O 1.98, O 2.03, O 2.03, O 2.04, O 2.42", "next_site_eV": 0.99, "neighbours_there_Å": "O 1.99, O 1.99, O 2.00, O 2.04", "guest_moves_Å": 2.3, "film's_largest_move_Å": 1.6, "lesser_sites_passed": 6}, {"top_eV": 1.52, "neighbours_at_the_top_Å": "O 1.97, O 2.06, O 2.10, O 2.53, O 2.56, O 2.65", "next_site_eV": 0.38, "neighbours_there_Å": "O 2.12, O 2.13, O 2.13, O 2.14, O 2.20", "guest_moves_Å": 2.4, "film's_largest_move_Å": 0.9, "lesser_sites_passed": 2}, {"top_eV": 2.1, "neighbours_at_the_top_Å": "O 1.90, O 1.91, O 1.92, O 1.96", "next_site_eV": 0.73, "neighbours_there_Å": "O 2.02, O 2.11, O 2.12, O 2.14, O 2.26", "guest_moves_Å": 3.6, "film's_largest_move_Å": 0.8, "lesser_sites_passed": 1}, {"top_eV": 1.76, "neighbours_at_the_top_Å": "O 1.90, O 1.96, O 1.98, O 2.37", "next_site_eV": 0.47, "neighbours_there_Å": "O 1.98, O 2.03, O 2.08, O 2.09, O 2.27, O 2.42", "guest_moves_Å": 3.8, "film's_largest_move_Å": 0.6, "lesser_sites_passed": 2}, {"top_eV": 2.25, "neighbours_at_the_top_Å": "O 1.89, O 2.04, O 2.07, O 2.13, O 2.33, O 2.58, Al 2.68", "next_site_eV": 1.59, "neighbours_there_Å": "O 1.98, O 2.07, O 2.08, O 2.11, O 2.22, O 2.33", "guest_moves_Å": 3.1, "film's_largest_move_Å": 1.5, "lesser_sites_passed": 3}, {"top_eV": 2.26, "neighbours_at_the_top_Å": "O 1.98, O 2.05, O 2.14, O 2.22, O 2.41, O 2.48", "next_site_eV": 1.08, "neighbours_there_Å": "O 2.10, O 2.12, O 2.23, O 2.30, O 2.42", "guest_moves_Å": 4.8, "film's_largest_move_Å": 1.3, "lesser_sites_passed": 2}], "film's_bonds_changed_at_the_end": {"broken": {"Al–O": 7, "Si–O": 2}, "made": {"Al–O": 8, "Si–O": 1}}, "lasting_change_in_the_film_eV": 0.47}}, "cell 2": {"search": "4 paths that a learned potential proposed, 218 pulls (10 of them drawing together atoms of the film that had lost a bond) and 6 bands met 91 sites and 32 converged saddles, in 7,305 force calls, of which the last 3,690 gained little or nothing.", "barrier_eV": {"r²SCAN": 2.28, "r²SCAN+rVV10": 2.27, "PBEsol": 2.15, "HSE06": 2.3, "DD-PBE0": 2.47}, "r²SCAN": {"lowest_site": {"film's_bonds_changed": {"broken": {"Al–O": 4, "Si–O": 1}, "made": {"Al–O": 2, "Si–O": 1}}, "neighbours_Å": "O 2.02, O 2.08, O 2.12, O 2.13, O 2.21", "guest's_Bader_charge_e": 1.79, "cell's_moment_μB": 0, "film's_strain_energy_eV": 1.94, "atoms_within_3.6_Å_of_the_guest_xyz": "O -0.46 1.96 -0.12; O -0.78 -1.14 -1.55; O 1.06 -1.80 0.38; O 1.31 0.16 -1.66; O -0.87 0.72 1.90; Si 0.50 -0.93 -2.56; O -2.02 -1.79 0.68; Si -0.83 2.31 1.45; Si -2.23 -1.67 -0.92; Al 2.61 -1.18 0.94; O 3.09 0.37 0.28; Si 0.59 -3.36 0.24; Si -1.26 -0.13 3.25; Al -0.85 3.10 -1.40; O -0.34 -1.43 3.24; O -3.22 -0.57 -1.44"}, "highest_top": {"distance_from_the_lowest_site_Å": 6.6, "film's_bonds_changed_since_then": {"broken": {"Al–O": 3, "Si–O": 2}, "made": {"Al–O": 4, "Si–O": 1}}, "neighbours_Å": "O 2.03, O 2.07, O 2.08, O 2.31, O 2.56", "guest's_Bader_charge_e": 1.78, "cell's_moment_μB": 0, "film's_strain_energy_eV": 4.5, "atoms_within_3.6_Å_of_the_guest_xyz": "O -1.81 0.31 0.85; O 1.18 -0.88 -1.46; O -0.02 2.03 0.45; O 1.67 -0.83 1.36; O -0.18 -2.46 0.69; Si 1.36 -2.30 0.82; Al -1.73 2.07 0.86; O -2.44 -0.55 -1.70; Al 1.41 2.82 1.03; Al 0.53 -1.21 -3.19; Al -2.97 -0.68 1.66; O 1.74 1.70 2.54; Al 2.81 -0.42 -2.18"}, "hops": [{"top_eV": 2.18, "neighbours_at_the_top_Å": "O 1.90, O 1.91, O 1.96, O 2.41", "next_site_eV": 0.79, "neighbours_there_Å": "O 2.00, O 2.01, O 2.04, O 2.08", "guest_moves_Å": 4.6, "film's_largest_move_Å": 1.7, "lesser_sites_passed": 2}, {"top_eV": 2.12, "neighbours_at_the_top_Å": "O 2.06, O 2.08, O 2.23, O 2.23, O 2.27, O 2.41", "next_site_eV": 1.18, "neighbours_there_Å": "O 1.92, O 2.00, O 2.12, O 2.15, O 2.38", "guest_moves_Å": 2.5, "film's_largest_move_Å": 1.7, "lesser_sites_passed": 3}, {"top_eV": 2.28, "neighbours_at_the_top_Å": "O 2.03, O 2.07, O 2.08, O 2.31, O 2.56", "next_site_eV": 0.78, "neighbours_there_Å": "O 2.04, O 2.11, O 2.18, O 2.19, O 2.37", "guest_moves_Å": 1.2, "film's_largest_move_Å": 1.5}, {"top_eV": 1.14, "neighbours_at_the_top_Å": "O 1.91, O 1.96, O 2.13, O 2.23", "next_site_eV": 0.65, "neighbours_there_Å": "O 1.92, O 2.01, O 2.04, O 2.13", "guest_moves_Å": 3.1, "film's_largest_move_Å": 0.9, "lesser_sites_passed": 4}, {"top_eV": 1.41, "neighbours_at_the_top_Å": "O 1.93, O 2.00, O 2.01, O 2.12", "next_site_eV": 0.71, "neighbours_there_Å": "O 1.96, O 2.04, O 2.04, O 2.13", "guest_moves_Å": 0.1, "film's_largest_move_Å": 1.1}, {"top_eV": 1.14, "neighbours_at_the_top_Å": "O 2.06, O 2.09, O 2.21, O 2.28", "next_site_eV": 1.0, "neighbours_there_Å": "O 2.11, O 2.13, O 2.19, O 2.28, O 2.31", "guest_moves_Å": 1.6, "film's_largest_move_Å": 0.5}], "film's_bonds_changed_at_the_end": {"broken": {"Al–O": 3, "Si–O": 1}, "made": {"Al–O": 2, "Si–O": 1}}, "lasting_change_in_the_film_eV": 0.98}}}, "doubts": ["Some of these results are doubtful; see the notes after them."], "notes_on_the_results": {"doubts": ["In cell 1 the guest leaves the film damaged, so a lower way probably exists, which may be a collective one.", "In cell 2 the guest leaves the film damaged, so a lower way probably exists, which may be a collective one."]}, "run_times": ["further relaxations at one charge, in r²SCAN at the searches' cutoff, in our DFT code, 2 runs (113 atoms): 639 to 788 s each on 8 vCPUs (AMD EPYC).", "a stretch of the search for hops, in r²SCAN at the searches' cutoff, in our DFT code, 4 runs (113 atoms): 3,133 to 7,308 s each on 16 vCPUs (AMD EPYC, Intel Xeon).", "bands that could complete a lower chain, in r²SCAN at the searches' cutoff, in our DFT code, 2 runs (113 atoms): 35 s each on one H100.", "relaxations of the film with the guest taken out, in r²SCAN at the searches' cutoff, in our DFT code, 3 runs (112 atoms): 177 to 244 s each on 4 vCPUs (AMD EPYC 9755).", "single points in r²SCAN, with the search for lower states, in our DFT code, 9 runs (112 to 113 atoms): 42 to 313 s each on 8 vCPUs (AMD EPYC, AMD EPYC 9755).", "a stretch of the search for hops, in r²SCAN at the searches' cutoff, in our DFT code, 2 runs (113 atoms): 500 to 2,184 s each on one H100.", "single points in r²SCAN, then r²SCAN+rVV10, then PBEsol, with the search for lower states, in our DFT code, 6 runs (113 atoms): 71 to 184 s each on 8 vCPUs (AMD EPYC, AMD EPYC 9755, Intel Xeon).", "single points in HSE06, then DD-PBE0, with the search for lower states, in our DFT code, 6 runs (113 atoms): 14 to 19 s each on one H100.", "searches for saddles and their ends with a learned potential, and not DFT, 2 runs (113 atoms): 355 to 407 s each on one shared H100.", "saddles from proposed paths, in r²SCAN at the searches' cutoff, in our DFT code (113 atoms): 884 s on 8 vCPUs (AMD EPYC)."]}